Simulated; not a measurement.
{"subject": "Diffusion of one Zn adatom on θ-TaN(0001), with a full layer of NH in the places of the next N", "series": ["Adatoms on θ-TaN(0001), with a full layer of NH in the places of the next N, in which the adatom changes"], "substrate": "The cell has Ta₄₈H₁₂N₄₈ and one adatom, in 10.15 × 10.15 Å at 120°, and is 26.4 Å high. The slab was cut from the bulk crystal, with 7 atomic layers, and Ta outermost on both sides before its top was covered. The lowest 3 are held at the bulk's places. Its lattice constants are r²SCAN+rVV10's. θ-TaN has the structure of WC, and isn't the usual hexagonal phase, ε. Barrier films are mostly cubic or amorphous. The full, ordered layer is an idealised ending. The clean slab was relaxed in each semilocal method, also from one random shake, which found nothing lower by over 0.02 eV.", "method": {"rev-vdW-DF2": "Plane-wave PAW in the DFT code, with a cutoff of 510 eV (the middle of a smooth one), 3 × 3 k-points centred on Γ, Gaussian smearing of 0.15 eV extrapolated to zero, and a dipole correction. Sites and saddles were run without spin, unless a test of each found a lower magnetic state. Each site and saddle is converged to 0.03 eV/Å on DFT's own forces, and each saddle's DFT curvature along its path is negative or nearly zero, unless a doubt says otherwise. Forces had an SCF tolerance of 1e-6 eV an atom, which is looser than the default. Each energy had the default, and the program's search for lower electronic states. In a magnetic slab that search keeps the order of the slab's moments.", "r²SCAN+rVV10": "Converged in the same way in the same cell, with a cutoff of 510 eV. Its points began at rev-vdW-DF2's, and it had no search of its own for other sites or paths.", "RPBE": "Converged in the same way in the same cell, with a cutoff of 510 eV. rev-vdW-DF2's points didn't give its barriers, so it had a search of its own, from those paths.", "search": "The learned potential PET-MAD-S v1.6.0, corrected to this case's 23 rev-vdW-DF2 points, proposed the structures. From 6 unlike places it found 2 sites and traced 1 path between sites. Exchange with the surface's atoms isn't covered. Every energy here is DFT's, but which sites a saddle joins, and the stability of each point in other directions, rest on that corrected potential. Two uncorrected potentials also relaxed starts on and between the surface's caps. DFT tried 3 proposals of theirs, which gave no site under the lowest until then.", "left_out": "The energies have no zero-point or thermal part, and no spin–orbit coupling. The cell is neutral, and the surface has no defects but those named."}, "known_errors": ["Against 87 measured barriers on flat faces, mostly of metals, r²SCAN+rVV10's median error is 26% (0.08 eV), more often too high than too low, which misses our mark of 20%. Between cases that share an adatom or a substrate and differ by over 0.1 eV, it has the right order in 169 of 186 pairs, with a mean error of 47% of the mean difference. The measurements have errors too, and those of different laboratories sometimes differ severalfold. Only 9 of them aren't on metals (Ge(001), Si(001), TiO2(110), graphene), and there the median error is 31% (0.09 eV), or 26% in PBEsol.", "Against 26 measured adsorption energies of metal atoms, nearly all on metals, r²SCAN+rVV10's median error is 26% (0.53 eV; always guessing the measured median gives 15%), and it binds too strongly in 21. That misses our mark of 10%.", "A harder search from other starts, begun on another potential, was made for 19 random cases of this sort (4 slower ones, on the less symmetric faces above all, had not ended, and may do worse). It changed 1 of 18 barriers by over 0.03 eV (+0.12 eV), and 3 more had a value in only one of the searches. Rearranged structures are only met by chance, and it met one over 0.1 eV below the usual search's lowest in 4 of those cases. In one its lowest site was 0.1 eV (3%) lower.", "Thicker or wider slabs of this sort weren't tried with an adatom."], "meanings": "An adsorption energy is from the clean slab and the free atom, and is negative where the atom binds. A barrier for hopping is the highest saddle on the lowest route that was found from the adatom's lowest site to a copy of it, less that site's energy. A structure counts as rearranged, and not as a site, if an atom of the slab has left its place, or if the adatom lies over 2 Å below where it would touch the slab from above (by covalent radii). Hydrogen isn't counted in that height, and at a site the hydrogens may have turned, and one may have left its atom, by up to 4.2 Å.", "doubts": ["Some of these results are doubtful; see the notes after them."], "energies_eV": {"barrier for hopping, in the easiest direction": {"rev-vdW-DF2": 0.01, "r²SCAN+rVV10": 0.024, "RPBE": 0.0}, "adsorption energy at the search's lowest site": {"rev-vdW-DF2": -0.166, "r²SCAN+rVV10": -0.219, "RPBE": -0.018}, "adsorption energy in a structure with a surface bond to H opened": {"rev-vdW-DF2": -0.239, "r²SCAN+rVV10": -0.802, "RPBE": 0.157}}, "agreement_between_methods": ["The barrier for hopping spans 0.024 eV among these 3 methods, or 212% of their mean size.", "The adsorption energy spans 0.201 eV among these 3 methods, or 150% of their mean size.", "The adsorption energy in a structure with a surface bond to H opened spans 0.959 eV among these 3 methods, or 240% of their mean size.", "They disagree on the sign of the adsorption energy in a structure with a surface bond to H opened."], "rates_per_second": {"about": "At 25, 100, 250 and 400 °C, for crossing one copy of that saddle from the site that its barrier counts from, by transition-state theory with no tunnelling or recrossing. The prefactors haven't been checked against measurements, and an error of 0.1 eV in a barrier changes a rate 49-fold at 25 °C and 5.6-fold at 400 °C.", "hopping, in the easiest direction": {"prefactor": "6.2e12, 7.8e12, 1.1e13, 1.4e13 (assumed to be kT/h, so these rates may be tenfold off or more)", "note": "The barrier is under 3 kT from 25 °C in rev-vdW-DF2, r²SCAN+rVV10 and RPBE. The motion is then no longer by separate hops, and the rate is only a scale.", "rev-vdW-DF2": "4.2e12, 5.7e12, 8.7e12, 1.2e13", "r²SCAN+rVV10": "2.4e12, 3.7e12, 6.4e12, 9.3e12", "RPBE": "6.2e12, 7.8e12, 1.1e13, 1.4e13", "fastest_over_slowest": "2.5, 2.1, 1.7, 1.5"}}, "routes_in_rev-vdW-DF2": {"barrier for hopping, in the easiest direction": "Routes of this height span the whole plane. On the corrected potential one of them has 2 moves, of 1.7 and 1.7 Å, and advances by (0.0, -2.9) Å."}, "sites_and_saddles_in_rev-vdW-DF2": {"lowest site": {"nearest_neighbours_A": "2 H at 2.78, 1 H at 2.79, 1 N at 3.63, 2 N at 3.64", "height_over_the_clean_slab's_outermost_atom_A": 2.2, "most_displaced_atom_of_the_slab": "H, by 0.02 Å", "adatom's_Bader_charge_e": 0.02, "adatom's_Hirshfeld_moment_muB": 0.0, "change_in_the_work_function_eV": 0.15, "atoms_around_the_adatom_A": "Zn 0.00 0.00 0.00; H 0.85 1.48 -2.19; H 0.85 -1.49 -2.19; H -1.72 0.00 -2.19; N 0.84 1.47 -3.22; N 0.84 -1.47 -3.22; N -1.70 0.00 -3.22; H 3.38 0.00 -2.20; H -1.69 2.92 -2.20; H -1.69 -2.93 -2.20"}, "saddle of the hop": {"energy_over_the_lowest_site_eV": 0.01, "nearest_neighbours_A": "1 H at 2.74, 1 H at 2.75, 1 H at 3.25, 1 H at 3.60, 1 N at 3.63, 1 N at 3.64", "height_over_the_clean_slab's_outermost_atom_A": 2.29, "most_displaced_atom_of_the_slab": "H, by 0.02 Å", "adatom's_Bader_charge_e": 0.02, "adatom's_Hirshfeld_moment_muB": 0.0, "change_in_the_work_function_eV": 0.12, "adatom's_rough_share_of_the_motion_along_the_path": 1.0, "atoms_around_the_adatom_A": "Zn 0.00 0.00 0.00; H -1.15 -0.95 -2.29; H 1.41 0.53 -2.29; H -1.14 2.00 -2.29; H 1.40 -2.40 -2.29; N -1.14 -0.94 -3.32; N 1.40 0.53 -3.32; N -1.14 1.99 -3.31"}, "structure with a surface bond to H opened": {"found": "Apart from the search, by a relaxation that began with the atom inside such a bond. Here one N–H bond has gone from 1.02 to 3.35 Å, with that H 1.52 Å from the adatom. Any other method relaxed this structure.", "nearest_neighbours_A": "1 H at 1.52, 1 N at 1.84, 1 H at 2.49, 1 H at 2.50, 2 N at 2.71, 1 Ta at 2.92", "height_over_the_clean_slab's_outermost_atom_A": 0.55, "most_displaced_atom_of_the_slab": "H, by 2.44 Å, with its neighbours 1 Zn at 1.52 Å", "adatom's_Hirshfeld_moment_muB": 0.0, "atoms_around_the_adatom_A": "Zn 0.00 0.00 0.00; H 0.59 0.00 1.40; N -0.93 0.00 -1.59; H 1.83 -1.61 -0.54; H 1.83 1.61 -0.54; N 1.66 -1.49 -1.54; N 1.66 1.49 -1.54; Ta 0.81 0.00 -2.80; H -0.91 -2.98 -0.54; H -0.91 2.98 -0.54; N -0.89 -2.95 -1.57; N -0.89 2.95 -1.57; Ta -1.73 -1.46 -2.80; Ta -1.73 1.46 -2.80; H -3.43 -1.46 -0.55; H -3.43 1.47 -0.55; N -3.44 -1.47 -1.57; N -3.44 1.48 -1.57; Ta 0.80 -2.92 -2.81; Ta 0.80 2.92 -2.81"}}, "in_the_other_searches": {"RPBE": {"lowest site": {"nearest_neighbours_A": "1 H at 3.60", "size_of_the_adatom's_moment_muB": 0.0}, "saddle of the easiest hop": {"nearest_neighbours_A": "1 H at 3.91, 1 H at 4.29, 1 H at 4.33, 1 H at 4.85, 1 N at 4.90", "size_of_the_adatom's_moment_muB": 0.0}}}, "clean_surface": {"work_function_eV": {"rev-vdW-DF2": 3.18, "r²SCAN+rVV10": 2.89, "RPBE": 2.87}, "top_layer's_d_band_centre_from_the_Fermi_level_eV": {"rev-vdW-DF2": {"Ta": 2.07}}, "largest_Hirshfeld_moment_of_an_atom_muB": {"rev-vdW-DF2": 0.0, "r²SCAN+rVV10": 0.32, "RPBE": 0.0}}, "free_atom": {"moment_muB": {"rev-vdW-DF2": 0.0, "r²SCAN+rVV10": 0.0, "RPBE": 0.0}}, "notes_on_the_results": {"doubts": ["The search's lowest site opens no bond of the surface's caps. A separate start, with the atom inside one of the surface's bonds to H, ended with one N–H bond open, 0.07 eV lower in rev-vdW-DF2. So any barriers are those of a metastable adatom (though in RPBE the search's site stays the lower), and the barrier to that reaction wasn't calculated.", "For the saddle of the hop and clean slab, the program warned in r²SCAN+rVV10 that a lower magnetic order may exist.", "For the lowest site and saddle of the hop, the program warned in RPBE that some electron density remains in the middle of the vacuum.", "The clean slab is magnetic in r²SCAN+rVV10 (up to 0.32 μB on an atom), but not in rev-vdW-DF2 and RPBE. That magnetism may be an error of the functional, which its values then carry."]}, "run_times": ["r²SCAN+rVV10 relaxation of a clean slab (108 atoms): 7,607 s on 16 vCPUs (AMD EPYC).", "rev-vdW-DF2 relaxation of a clean slab, 2 runs (108 atoms): 105 to 492 s each on 16 vCPUs (AMD EPYC).", "search for sites and paths on the learned potential PET-MAD-S v1.6.0 (109 atoms): 117 s on 8 vCPUs (AMD EPYC).", "rev-vdW-DF2 single points that steer the search in the DFT code, 8 runs (109 atoms): 62 to 295 s each on 16 vCPUs (AMD EPYC, Intel Xeon).", "search for sites and paths on the learned potential PET-MAD-S v1.6.0, corrected to the DFT points so far, 13 runs (109 atoms): 105 to 352 s each on 8 vCPUs (AMD EPYC, Intel Xeon).", "rev-vdW-DF2 points that settle a minimum, and its search for lower states, in the DFT code, 6 runs (109 atoms): 520 to 1,328 s each on 16 vCPUs (AMD EPYC, Intel Xeon).", "rev-vdW-DF2 points that settle a saddle, and its search for lower states, in the DFT code (109 atoms): 538 s on 16 vCPUs (AMD EPYC).", "search for sites between the caps, on the learned potential PET-MAD-S v1.6.0 (109 atoms): 50 s on 16 vCPUs (AMD EPYC).", "search for sites between the caps, on the learned potential PET-OMat-S v1.0.0 (109 atoms): 33 s on 16 vCPUs (Intel Xeon).", "rev-vdW-DF2 single point of a clean slab, with the search for lower states, in the DFT code (108 atoms): 520 s on 16 vCPUs (AMD EPYC).", "rev-vdW-DF2 states of a free atom in the DFT code (1 atoms): 20 s on 8 vCPUs (AMD EPYC).", "rev-vdW-DF2 points that settle a minimum, and its search for lower states, in the DFT code (109 atoms): 70 s on one H100.", "r²SCAN+rVV10 points that settle a minimum, and its search for lower states, in the DFT code (109 atoms): 190 s on one H100.", "RPBE relaxation of a clean slab, 2 runs (108 atoms): 105 to 1,161 s each on 16 vCPUs (AMD EPYC).", "RPBE points that settle a minimum, and its search for lower states, in the DFT code (109 atoms): 49 s on one H100.", "rev-vdW-DF2 single points for the adatom's vibrations in the DFT code, 2 runs (109 atoms): 266 to 301 s each on 16 vCPUs (AMD EPYC).", "r²SCAN+rVV10 single point of a clean slab, with the search for lower states, in the DFT code (108 atoms): 3,255 s on 16 vCPUs (AMD EPYC).", "r²SCAN+rVV10 states of a free atom in the DFT code (1 atoms): 29 s on 8 vCPUs (AMD EPYC).", "r²SCAN+rVV10 points that settle a saddle, and its search for lower states, in the DFT code (109 atoms): 2,505 s on 32 vCPUs (AMD EPYC).", "r²SCAN+rVV10 points that settle a minimum, and its search for lower states, in the DFT code, 2 runs (109 atoms): 2,429 to 2,750 s each on 32 vCPUs (AMD EPYC).", "RPBE single point of a clean slab, with the search for lower states, in the DFT code (108 atoms): 1,010 s on 16 vCPUs (AMD EPYC).", "RPBE states of a free atom in the DFT code (1 atoms): 15 s on 8 vCPUs (AMD EPYC).", "RPBE points that settle a saddle, and its search for lower states, in the DFT code, 7 runs (109 atoms): 180 to 1,583 s each on 16 vCPUs (AMD EPYC).", "RPBE points that settle a minimum, and its search for lower states, in the DFT code, 7 runs (109 atoms): 929 to 1,628 s each on 16 vCPUs (AMD EPYC).", "RPBE single points that steer the search in the DFT code, 2 runs (109 atoms): 103 to 274 s each on 16 vCPUs (AMD EPYC)."]}